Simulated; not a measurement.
{"formula": "C18H16FNO", "space_group": "P2_1", "property": "effective masses", "method": {"name": "r²SCAN+rVV10 without spin–orbit coupling or phonons, as the bare bands' conductivity masses, averaged over each edge's carriers at 300 K", "program": "The DFT code and BoltzTraP2 26.3.1"}, "notes": ["A carrier's mass is the harmonic mean over directions.", "The distance to the next band is the least at one k-point, among the states within 0.1 eV of the edge.", "A density-of-states mass gives the effective density of states at 300 K, and can lie under the conductivity mass where a band isn't parabolic.", "Values are capped at 50 mₑ. A heavier mass is only rough, and the interpolation's noise can make it far too light.", "Coordinates of k are in the reciprocal axes of the conventional cell.", "The remaining notes are on the crystal's structure and ground state.", "In a crystal of molecules, the gap in r²SCAN+rVV10 was typically 35 to 45% narrower than by G₀W₀ in our tests."], "caution": "Some of these results are doubtful; see the notes after them.", "structure": {"cell": {"a": 5.286, "b": 7.862, "c": 16.139, "beta": 95.69}, "sites": [["C", "2a", 0.015, -0.0064, 0.4665], ["C", "2a", 0.0158, 0.4575, 0.2307], ["C", "2a", 0.0382, 0.8552, 0.1688], ["C", "2a", 0.0468, 0.9123, 0.3207], ["C", "2a", 0.06, 0.5475, 0.1594], ["C", "2a", 0.1021, -0.0064, 0.5506], ["C", "2a", 0.1451, 0.7636, 0.0335], ["C", "2a", 0.1497, 0.91, 0.4081], ["C", "2a", 0.152, 0.8426, 0.2568], ["C", "2a", 0.169, 0.3206, 0.2572], ["C", "2a", 0.2339, 0.8851, 0.1047], ["C", "2a", 0.2545, 0.5, 0.1113], ["C", "2a", 0.2978, 0.5999, 0.0346], ["C", "2a", 0.3264, 0.9097, 0.5779], ["C", "2a", 0.3764, 0.8266, 0.4366], ["C", "2a", 0.3617, 0.2759, 0.2092], ["C", "2a", 0.4044, 0.3601, 0.1367], ["C", "2a", 0.4629, 0.8261, 0.5205], ["H", "2a", -0.0067, 0.0593, 0.5943], ["H", "2a", 0.1083, 0.4539, 0.8366], ["H", "2a", 0.139, 0.9976, 0.7347], ["H", "2a", 0.1322, 0.4804, 0.6923], ["H", "2a", 0.1609, 0.5586, 0.5543], ["H", "2a", 0.1257, 0.825, 0.9725], ["H", "2a", 0.1405, 0.2504, 0.3132], ["H", "2a", 0.231, 1.0173, 0.0842], ["H", "2a", 0.2391, 0.5234, 0.9792], ["H", "2a", 0.3315, 0.7745, 0.2667], ["H", "2a", 0.3968, 0.9087, 0.6433], ["H", "2a", 0.3622, 0.2598, 0.4591], ["H", "2a", 0.4266, 0.854, 0.1312], ["H", "2a", 0.4419, 0.8195, 0.8983], ["H", "2a", 0.4861, 0.7605, 0.3933], ["H", "2a", 0.4999, 0.6275, 0.0337], ["O", "2a", 0.1115, 0.218, 0.95], ["N", "2a", 0.0952, 0.1946, 0.8614], ["F", "2a", 0.4823, 0.6455, 0.7655]], "relaxed_in": "r²SCAN+rVV10", "starting_structure": "a measured one from the Crystallography Open Database"}, "values": {"electron_mass_mₑ": 3.3, "electron_masses_by_direction_mₑ": {"along a": 1.8, "along b": 2.9, "normal to the ab plane": "over 50"}, "electron_density_of_states_mass_mₑ": 2.9, "effective_density_of_conduction_states_at_300_K_per_cm3": 1.2e+20, "conduction_bottom_at": "Γ", "distance_to_the_next_conduction_band_eV": 0.17, "hole_mass_mₑ": 21, "hole_masses_by_direction_mₑ": {"along b": 11, "along a": 19, "normal to the ab plane": "over 50"}, "hole_density_of_states_mass_mₑ": 11, "effective_density_of_valence_states_at_300_K_per_cm3": 9.6e+20, "valence_top_at": "zone-boundary point k = (0.5, 0, 0)", "distance_to_the_next_valence_band_eV": 0.0}, "ground_state": {"method": "r²SCAN+rVV10", "program": "dft", "energy_above_hull_meV_per_atom": 263, "magnetic_order": "none"}, "notes_on_the_results": {"notes": ["Electrons, whose edge lies at Γ: 1.82 mₑ along a, 2.88 along b and 99 normal to the ab plane, with a harmonic mean of 3.31. Their density-of-states mass, with all bands and valleys, is 2.87 mₑ. At the edge's own wavevector, the next band lies 0.35 eV higher. Among the states within 0.1 eV of the edge, that vertical distance falls to about 0.17 eV.", "Holes, whose edge lies at the zone-boundary point k = (0.5, 0, 0): 11.4 mₑ along b, 19.3 along a and 160 normal to the ab plane, with a harmonic mean of 20.6. Their density-of-states mass, with all bands and valleys, is 11.3 mₑ. At the edge's own wavevector, the next band lies 0.05 eV lower. Among the states within 0.1 eV of the edge, that vertical distance falls to zero.", "HSE06 puts the valence top at Γ, so the holes' masses may differ from these."], "on_the_method": {"known_error": "We have no test on crystals of molecules or on bands as narrow as its electrons' and holes', whose masses depend strongly on the functional, and whose real carriers often hop as small polarons."}}, "run_times": {"this_property": ["r²SCAN+rVV10 single point with band energies, 5 runs (74 atoms, 16 k-points): from 30 s (bands at 30 k-points) to 2.4 min (bands at 320 k-points) on 16 vCPUs, summing to 6.6 min.", "BoltzTraP2, band interpolation and Boltzmann transport (74 atoms, 6 bands, 228 irreducible k-points): 5 s on 4 vCPUs (AMD EPYC).", "Together these used 1.8 vCPU-hours."]}}